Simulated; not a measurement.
{"formula": "Rb6HgSe4", "space_group": "P6_3mc", "property": "Raman spectrum", "method": {"name": "harmonic modes at Γ, from force constants by displacements in r²SCAN+rVV10, and Born charges and Raman tensors by perturbation theory in r²SCAN, with Placzek's formula for a powder's areas at 532 nm and 300 K, off resonance", "program": "The DFT code, with our own scripts for the modes, their symmetries and their areas", "known_error": "In our tests on 40 insulators, half of 110 measured Raman lines were met within 1.4%, and nine in ten within 7%; the line of largest area was the one that is measured strongest in 8 of 10 crystals (whose spectra we took from memory), and no efficiency was set against a measured one."}, "notes": ["Strongest means of largest area. Widths aren't calculated, and a narrow line may stand taller.", "Only a few kinds of bond are examined in naming a mode's motion, so it may also stretch others.", "Stability away from Γ wasn't calculated.", "The values leave out spin–orbit coupling.", "The remaining notes are on the crystal's structure and ground state.", "The gap in r²SCAN+rVV10 is typically 20 to 30% too narrow, by our tests."], "caution": "Some of these results are doubtful; see the notes after them.", "values": {"lines_allowed_by_symmetry": 28, "strongest_line_cm-1": 78, "strongest_line_percent_of_area": 28, "strongest_line_efficiency_1e-9_per_cm_per_sr": 200, "total_efficiency_1e-9_per_cm_per_sr": 720, "lines": [{"frequency_cm-1": 36, "symmetry": "E2", "area_percent_of_strongest": null, "kinetic_energy_and_motion": "Rb 65%, Se 28%"}, {"frequency_cm-1": 43, "symmetry": "E2", "area_percent_of_strongest": null, "kinetic_energy_and_motion": "Hg 52%, Rb 26%, Se 22%"}, {"frequency_cm-1": 43, "symmetry": "E1", "area_percent_of_strongest": null, "kinetic_energy_and_motion": "Rb 74%, Se 15%"}, {"frequency_cm-1": 49, "symmetry": "E1", "area_percent_of_strongest": null, "kinetic_energy_and_motion": "Rb 63%, Se 21%, Hg 16%"}, {"frequency_cm-1": 51, "symmetry": "A1", "area_percent_of_strongest": 10, "kinetic_energy_and_motion": "Hg 53%, Rb 42%"}, {"frequency_cm-1": 51, "symmetry": "E2", "area_percent_of_strongest": "<1", "kinetic_energy_and_motion": "Rb 85%"}, {"frequency_cm-1": 60, "symmetry": "E2", "area_percent_of_strongest": "<1", "kinetic_energy_and_motion": "Rb 92%"}, {"frequency_cm-1": 64, "symmetry": "E2", "area_percent_of_strongest": "<1", "kinetic_energy_and_motion": "Rb 83%"}, {"frequency_cm-1": 68, "symmetry": "E1", "area_percent_of_strongest": "<1", "kinetic_energy_and_motion": "Rb 62%, Hg 32%"}, {"frequency_cm-1": 69, "symmetry": "A1", "area_percent_of_strongest": 1, "kinetic_energy_and_motion": "Rb 91%"}, {"frequency_cm-1": 70, "symmetry": "A1", "area_percent_of_strongest": 34, "kinetic_energy_and_motion": "Rb 91%"}, {"frequency_cm-1": 71, "symmetry": "E2", "area_percent_of_strongest": "<1", "kinetic_energy_and_motion": "Rb 78%, Se 19%"}, {"frequency_cm-1": 72, "symmetry": "E1", "area_percent_of_strongest": 1, "kinetic_energy_and_motion": "Rb 89%"}, {"frequency_cm-1": 78, "symmetry": "E1", "area_percent_of_strongest": 39, "kinetic_energy_and_motion": "Rb 74%, Se 25%"}, {"frequency_cm-1": 78, "symmetry": "A1", "area_percent_of_strongest": 100, "kinetic_energy_and_motion": "Rb 87%"}, {"frequency_cm-1": 91, "symmetry": "E1", "area_percent_of_strongest": 9, "kinetic_energy_and_motion": "Rb 56%, Se 40%"}, {"frequency_cm-1": 94, "symmetry": "E2", "area_percent_of_strongest": 9, "kinetic_energy_and_motion": "Rb 67%, Se 21%"}, {"frequency_cm-1": 98, "symmetry": "E1", "area_percent_of_strongest": 5, "kinetic_energy_and_motion": "Se 63%, Rb 37%; turns HgSe₄ groups"}, {"frequency_cm-1": 103, "symmetry": "E2", "area_percent_of_strongest": 37, "kinetic_energy_and_motion": "Rb 46%, Se 46%"}, {"frequency_cm-1": 104, "symmetry": "A1", "area_percent_of_strongest": 12, "kinetic_energy_and_motion": "Se 63%, Rb 34%"}, {"frequency_cm-1": 108, "symmetry": "E2", "area_percent_of_strongest": 1, "kinetic_energy_and_motion": "Se 69%, Rb 30%"}, {"frequency_cm-1": 109, "symmetry": "E1", "area_percent_of_strongest": 6, "kinetic_energy_and_motion": "Se 68%, Rb 32%"}, {"frequency_cm-1": 114, "symmetry": "E2", "area_percent_of_strongest": 31, "kinetic_energy_and_motion": "Se 82%, Rb 17%; bends HgSe₄ groups"}, {"frequency_cm-1": 117, "symmetry": "E1", "area_percent_of_strongest": 27, "kinetic_energy_and_motion": "Rb 56%, Se 42%"}, {"frequency_cm-1": 133, "symmetry": "A1", "area_percent_of_strongest": 19, "kinetic_energy_and_motion": "Se 86%; stretches Hg–Se antisymmetrically"}, {"frequency_cm-1": 137, "symmetry": "E2", "area_percent_of_strongest": 1, "kinetic_energy_and_motion": "Se 80%; stretches Hg–Se antisymmetrically"}, {"frequency_cm-1": 142, "symmetry": "E1", "area_percent_of_strongest": 4, "kinetic_energy_and_motion": "Se 78%; stretches Hg–Se antisymmetrically"}, {"frequency_cm-1": 152, "symmetry": "A1", "area_percent_of_strongest": 6, "kinetic_energy_and_motion": "Se 99%; stretches Hg–Se symmetrically"}], "optical_modes_by_where_symmetry_allows_them": {"Raman": "11E2", "Raman and infrared": "7A1 + 10E1", "neither Raman nor infrared": "3A2 + 8B1 + 3B2"}, "mean_electronic_permittivity": 3.89}, "structure": {"cell": {"a": 10.73, "c": 8.102}, "sites": [["Rb", "6c", 0.1494, 0.8506, 0], ["Rb", "6c", 0.4756, 0.5244, 0.3185], ["Hg", "2b", "1/3", "2/3", 0.6949], ["Se", "2b", "1/3", "2/3", 0.0345], ["Se", "6c", 0.1931, 0.8069, 0.595]], "relaxed_in": "r²SCAN+rVV10", "starting_structure": "a calculated one from the Materials Project"}, "ground_state": {"method": "r²SCAN+rVV10", "program": "dft", "energy_above_hull_meV_per_atom": 0, "magnetic_order": "none"}, "notes_on_the_results": {"notes": ["Its lines under 50 cm⁻¹ aren't counted among the strongest, in the shares or in the efficiencies. They lie close to the laser's own line, and their areas go nearly as the inverse square of an unsure frequency. As calculated, and in percent of the strongest line above 50 cm⁻¹, those areas are 47 at 36, 11 at 43, 13 at 43 and 17 at 49 cm⁻¹.", "A spectrum might not resolve the strongest and the line at 78.1 cm⁻¹. As one line, they would have an efficiency of 280 × 10⁻⁹ per cm and steradian, but only vibrations that symmetry makes equal count as one line here.", "In the vibration at 78 cm⁻¹, with the largest move of an atom taken as 0.1 Å, the first-order changes of length include −0.03 to +0.10 Å for Rb–Se (3.35 to 3.96 Å long, and changing most at 3.43).", "For the three strongest lines above 50 cm⁻¹, the sites with at least 15% of the kinetic energy are: Rb1 (84%) in the A1 line at 78 cm⁻¹; Rb2 (71%) and Se2 (16%) in the E1 line at 78 cm⁻¹; Rb1 (34%), Se1 (26%) and Se2 (20%) in the E2 line at 103 cm⁻¹. An element's sites are numbered in the structure's order.", "With a least direct gap of only 1.63 eV in r²SCAN+rVV10, the Raman strengths are rough, and in our test a gap of 1.2 eV gave ZnO the wrong strongest line. They grow fast as a gap narrows, so any error in the gap shows in them, and a laser of 2.33 eV that is near the real gap, or above it, gives other strengths, by resonance.", "Polar modes are given at their transverse frequencies, with only the Raman area that is scattered within about 15 cm⁻¹ of those. Their longitudinal and oblique waves scatter at other frequencies, up to 162 cm⁻¹, and are left out of the lines, the total and the shares."]}, "run_times": {"this_property": ["r²SCAN+rVV10 finite-difference Γ-point phonons with their ground state (22 atoms, 36 k-points): 3.3 min on 16 vCPUs (AMD EPYC).", "r²SCAN DFPT permittivity and Born charges with their ground state (22 atoms, 36 k-points, further k-points of its own for the field's response): 70 s on 16 vCPUs (AMD EPYC).", "r²SCAN DFPT Raman tensors and χ⁽²⁾ with their ground state (22 atoms, 3×3×3 k-mesh, 36-point k-mesh for the density and further k-points of its own for the field's response): 16 min on 16 vCPUs (Intel Xeon).", "Together these used 5.4 vCPU-hours."]}}